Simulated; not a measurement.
{"formula": "MnPd15Sb4", "space_group": "P4/mmm", "property": "orbital make-up of the electronic states", "method": {"name": "r²SCAN, with Löwdin's projections of the states", "program": "our DFT code", "known_error": "In our tests on 61 crystals, our DFT code and VASP agreed within 0.05 eV on a centre and 1 point on a share nine times in ten, but another choice of orbitals often changes a share by 10 to 60% of itself, and typically moves a centre by 0.1 eV, or by 0.3 for an early metal's d and 0.7 for a metal's p."}, "notes": ["Our DFT code projects the states on free atoms' orbitals, made orthogonal by Löwdin's method, and our own script averages over energy, so counts and shares are approximate.", "A shell's centre is the mean energy of the middle 80% of its filled states, over all its element's atoms, and its marks are the means around their 10% and 90% points. Its count includes its share of the bonds, so a formally empty shell has one too.", "Energies are from the Fermi level, and states are counted down to −12 eV, or −17 for Sb 5s and Sb 5p. A shell may have gaps between its marks, so its centre is a mean and needn't be a level. Weight in a distant band can pull a mark far out, and the centre too.", "Densities of states are of both spins, and are converged to about 5%, except beside narrow peaks and in dips. Those at the Fermi level are averaged over about 0.1 eV, so beside a steep edge they take in its tail.", "The rest of the states lies in shells that aren't named, such as most elements' outer s, or in no orbital, as between the atoms. Most metals' empty p shells aren't projected on, so their neighbours' counts and shares take in part of that weight.", "These states are calculated without spin–orbit coupling, which would split Sb 5p.", "The remaining notes are on the crystal's structure and ground state.", "r²SCAN can give a metal moments that are too large, or that the real one lacks, and can choose the wrong order."], "caution": "The crystal's structure or ground state is in some doubt; see the notes after the results.", "structure": {"cell": {"a": 4.012, "c": 19.867}, "sites": [["Mn", "1a", 0, 0, 0], ["Pd", "1c", 0.5, 0.5, 0], ["Pd", "2e", 0, 0.5, 0.5], ["Pd", "2h", 0.5, 0.5, 0.2001], ["Pd", "2h", 0.5, 0.5, 0.3998], ["Pd", "4i", 0, 0.5, 0.0964], ["Pd", "4i", 0, 0.5, 0.2986], ["Sb", "2g", 0, 0, 0.1905], ["Sb", "2g", 0, 0, 0.3972]], "relaxed_in": "r²SCAN", "starting_structure": "a calculated one from the Alexandria database"}, "values": {"filled_shells": {"Mn 3d": {"electrons_per_atom": 5.4, "centre_eV": -3.18, "lower_mark_eV": -4.7, "upper_mark_eV": -1.4}, "Pd 4d": {"electrons_per_atom": 9.4, "centre_eV": -3.06, "lower_mark_eV": -5.1, "upper_mark_eV": -1.2}, "Sb 5s": {"electrons_per_atom": 1.6, "centre_eV": -10.11, "lower_mark_eV": -11.7, "upper_mark_eV": -1.9}, "Sb 5p": {"electrons_per_atom": 3.0, "centre_eV": -5.07, "lower_mark_eV": -6.6, "upper_mark_eV": -1.6}}, "states_at_the_fermi_level_per_eV_per_atom": 0.4, "mean_states_per_eV_per_atom_in_ranges_from_the_fermi_level": {"−1.5 to 0 eV": 0.75, "−0.3 to 0 eV": 0.29, "0 to 0.3 eV": 0.6, "0 to 1.5 eV": 0.45}, "shares_at_the_fermi_level_percent": {"Pd 4d": 55, "Sb 5p": 28, "Sb 5s": 2, "Mn 3d": 1, "the rest": 14}, "states_at_the_fermi_level_per_eV_per_atom_of_its_element": {"Mn 3d": 0.091, "Pd 4d": 0.29, "Sb 5s": 0.041, "Sb 5p": 0.55}}, "ground_state": {"method": "r²SCAN", "program": "our DFT code", "energy_above_hull_meV_per_atom": 38, "magnetic_order": "ferromagnetic", "kind_of_order_is_decided_in_this_method": false}, "notes_on_the_results": {"notes": ["Within 1.5 eV of the Fermi level the density of states, per eV and atom and averaged over about 0.1 eV, is highest (1.45) at the lower end of that range. Within 1.5 eV of the Fermi level it is lowest (0.27) at −0.20 eV.", "The remaining notes are on the crystal's structure and ground state.", "The magnetic order is undecided, since the lowest states are too close to rank with confidence."]}, "run_times": {"this_property": ["Our DFT code, r²SCAN single point with density of states (20 atoms, 243 k-points, 1,024-point k-mesh for the density of states, spin-polarised): 2.5 min on 16 vCPUs (Intel Xeon)."]}}